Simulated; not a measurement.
{"formula": "Sr2Ru2Rh3B4", "space_group": "Fmmm", "property": "electric field gradients and quadrupole couplings", "method": {"name": "r²SCAN", "program": "dft", "known_error": "In our tests on 74 crystals, 83 quadrupole couplings of various elements lay typically 10% from the measured ones, and within 25% four times in five, though small ones can be far off."}, "notes": ["The gradients are for atoms at rest. Vzz is the tensor's principal value of largest size. A coupling is the size of eQVzz/h, for the isotope's tabulated quadrupole moment Q (Stone, IAEA, INDC(NDS)-0833, 2021). A site's number counts its element's sites in the structure's order."], "caution": "Some of these results are doubtful; see the notes after them.", "values": {"sites": {"Sr": {"Vzz_1e21_V_per_m2": -10.1, "asymmetry": 0.83, "isotope": "87Sr", "quadrupole_coupling_size_MHz": 74.1, "highest_NQR_line_MHz": 11.6}, "Ru": {"Vzz_1e21_V_per_m2": 13.6, "asymmetry": 0.35, "isotope": "101Ru", "quadrupole_coupling_size_MHz": 152, "highest_NQR_line_MHz": 44.4}, "Rh1": {"Vzz_1e21_V_per_m2": -6.48, "asymmetry": 0.11}, "Rh2": {"Vzz_1e21_V_per_m2": 5.98, "asymmetry": 0.67}, "B": {"Vzz_1e21_V_per_m2": 0.99, "asymmetry": 0.01, "Vzz_axis": "at 81° to its shortest bond (to Ru)", "isotope": "11B", "quadrupole_coupling_size_MHz": 0.974, "highest_NQR_line_MHz": 0.487}}}, "structure": {"cell": {"a": 5.6, "b": 9.998, "c": 11.316}, "sites": [["Sr", "8i", 0, 0, 0.3571], ["Ru", "8f", 0.25, 0.25, 0.25], ["Rh", "4a", 0, 0, 0], ["Rh", "8e", 0.25, 0.25, 0], ["B", "16m", 0, 0.1712, 0.1308]], "relaxed_in": "r²SCAN", "starting_structure": "a calculated one, made by putting other elements into a structure from the Materials Project or the Crystallography Open Database and relaxing it with the learned potential PET-OMat"}, "ground_state": {"method": "r²SCAN", "program": "dft", "energy_above_hull_meV_per_atom": 16, "magnetic_order": "none"}, "notes_on_the_results": {"notes": ["Among the atoms of B, Vzz lies along 2 different directions.", "By Löwdin's projections, B's p orbital along the axis of Vzz holds 0.74 electrons, and the two across it 0.84 each on average. These counts move charge from anions to cations, so they compare only between sites with like neighbours, and to about 0.03 electron. In our tests an imbalance of under 0.2 electron followed the gradient poorly.", "At Sr, Ru, Rh1 and Rh2, a coarser mesh of k-points may change the gradient by up to a quarter, or by 0.04 × 10²¹ V/m² where it is small.", "Where the asymmetry is near 1, Vzz's sign and axis say little."]}, "run_times": {"this_property": ["r²SCAN single point with electric field gradients, 2 runs (11 atoms): 9 s (640 k-points) and 15 s (1,372 k-points) on 16 vCPUs (AMD EPYC).", "r²SCAN single point (11 atoms, 640 k-points): 10 s on 16 vCPUs (AMD EPYC).", "Together these used 9.1 vCPU-minutes."]}}